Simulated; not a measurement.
{"formula": "Y6Ru2In", "space_group": "Immm", "property": "Bader charges", "method": {"name": "r²SCAN, with Bader's analysis of the density", "program": "our DFT code", "known_error": "In our tests on over 100 crystals, our DFT code's and VASP's mean charges of an element differed by 0.01 e in the median, and by about 0.3 e at most, in perchlorates, where our DFT code's match a calculation with all the electrons."}, "notes": ["Sites are numbered by element in the order of the structure's list, and are given only where an element's atoms differ by 0.05 e or more.", "A Bader charge is not an oxidation state: in a salt it's usually smaller, and in an alloy it also counts how the atoms share the space.", "Our own script averages the atoms' charges, and gives any maximum of the density on a bond between two like atoms of a non-metal or metalloid to those atoms.", "Electrons between the atoms, as in an electride, count as an atom's unless the density has a maximum there."], "structure": {"cell": {"a": 9.413, "b": 9.631, "c": 10.406}, "sites": [["Y", "8l", 0, 0.2964, 0.2395], ["Y", "8m", 0.185, 0, 0.1717], ["Y", "8n", 0.2855, 0.3168, 0], ["Ru", "4g", 0, 0.1743, 0], ["Ru", "4i", 0, 0, 0.3768], ["In", "2b", 0, 0.5, 0.5], ["In", "2d", 0.5, 0, 0.5]], "relaxed_in": "r²SCAN", "starting_structure": "a calculated one from the Alexandria database"}, "values": {"mean_charges_e": {"Y": 1.2, "Ru": -2.51, "In": -2.2}, "charges_of_unlike_sites_e": {"Y1": 1.02, "Y2": 1.26, "Y3": 1.33, "In1": -2.53, "In2": -1.88}, "mean_basin_volumes_Å3": {"Y": 20.8, "Ru": 33.6, "In": 43.8}}, "ground_state": {"method": "r²SCAN", "program": "our DFT code", "energy_above_hull_meV_per_atom": 4, "magnetic_order": "none"}, "run_times": {"this_property": ["Our DFT code, r²SCAN single point with Bader charges (18 atoms, 192 k-points): 22 s on 16 vCPUs (AMD EPYC)."]}}